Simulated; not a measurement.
{"formula": "Sb4As3Se", "space_group": "Pm", "property": "Bader charges", "method": {"name": "r²SCAN+rVV10, with Bader's analysis of the density", "program": "our DFT code", "known_error": "In our tests on over 100 crystals, our DFT code's and VASP's mean charges of an element differed by 0.01 e in the median, and by about 0.3 e at most, in perchlorates, where our DFT code's match a calculation with all the electrons."}, "notes": ["Sites are numbered by element in the order of the structure's list, and are given only where an element's atoms differ by 0.05 e or more.", "A Bader charge is not an oxidation state: in a salt it's usually smaller, and in an alloy it also counts how the atoms share the space.", "Our own script averages the atoms' charges, and gives any maximum of the density on a bond between two like atoms of a non-metal or metalloid to those atoms.", "Electrons between the atoms, as in an electride, count as an atom's unless the density has a maximum there.", "The values leave out spin–orbit coupling."], "structure": {"cell": {"a": 7.256, "b": 4, "c": 7.4, "beta": 107.05}, "sites": [["Sb", "1a", 0, 0, 0], ["Sb", "1a", 0.4799, 0, 0.4805], ["Sb", "1b", 0.0124, 0.5, 0.5008], ["Sb", "1b", 0.5093, 0.5, 0.0069], ["As", "1a", 0.2396, 0, 0.6985], ["As", "1a", 0.7414, 0, 0.2003], ["As", "1b", 0.2497, 0.5, 0.2132], ["Se", "1b", 0.7507, 0.5, 0.705]], "relaxed_in": "r²SCAN+rVV10", "starting_structure": "a calculated one from the Alexandria database"}, "values": {"mean_charges_e": {"Sb": 0.5, "As": -0.47, "Se": -0.6}, "charges_of_unlike_sites_e": {"Sb1": 0.47, "Sb2": 0.53, "Sb3": 0.54, "Sb4": 0.46}, "mean_basin_volumes_Å3": {"Sb": 25.9, "As": 24.9, "Se": 26.9}}, "ground_state": {"method": "r²SCAN+rVV10", "program": "our DFT code", "energy_above_hull_meV_per_atom": 76, "magnetic_order": "none"}, "run_times": {"this_property": ["Our DFT code, r²SCAN+rVV10 single point with Bader charges (8 atoms, 462 k-points): 22 s on 16 vCPUs (AMD EPYC)."]}}